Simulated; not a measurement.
{"reaction": "[SiO₂(OH)₂]²⁻ + C₇H₆O₃ ⇌ [SiO(C₇H₄O₃)(OH)₂]²⁻ + H₂O", "what": "Exchange of hydroxide, oxide or water for C₇H₆O₃, to give Si(IV) with 1 × salicylate, at a net charge of −2", "ligand": {"name": "salicylate", "as_a_neutral_molecule": "C₇H₆O₃", "SMILES_without_its_movable_protons,_and_with_its_donors_numbered": "[O-:1]c1ccccc1C([O-:2])=[O:3]"}, "about": "An equilibrium in water at 25 °C and infinite dilution, of the sort that decides what wet etches, cleans and polishes dissolve and keep in solution. A complex here has one central atom, and is given in its lowest form found, with whatever number of bound waters that has. Ions and ligands are crossed to fill series, so many of these species would really precipitate, polymerise or react further, or form too slowly to be seen, and none of that is considered.", "series": ["Exchange of hydroxide, oxide or water for C₇H₆O₃, to give M(IV) with 1 × salicylate, at a net charge of −2", "Exchange of hydroxide, oxide or water for L, with a charge of 0, to give Si(IV) with 1 × L, at a net charge of −2", "Exchange of hydroxide, oxide or water for C₇H₆O₃, to give Si(IV) with n × salicylate, at a net charge of −2", "Exchange of hydroxide, oxide or water for C₇H₆O₃, to give Si(IV) with 1 × salicylate, at a net charge of q"], "method": {"solvent": "There are two models of the water, both inside a continuum. The fuller one gives each solute 12 explicit outer waters, beyond any that are bound to its centre. The other has no outer waters. The continuum has no hydrogen bonds, and hydrates small or highly charged ions too weakly, so without outer waters a reaction that neutralises charge is often too favourable by many powers of ten.", "structures": "The learned potential OrbMol-v2, with a cheap continuum and corrections from DFT, searched the number of bound waters, the donors, the protons' places, the shape and the conformation. The lowest forms were then relaxed in B3LYP-D4 by PySCF, in C-PCM water with SMD's radii, with def2-SVP on H to F, def2-TZVP on heavier atoms (less the main groups' f functions), and diffuse functions on N, chalcogens and halogens. They were ranked by their free energy in ωB97M-V, the main method, less 8 kJ/mol for each bound water, which is our estimate of its gain from outer waters. The lowest was given outer waters, as were any close second and any likely form with one or two more bound waters, which may last only among outer ones. The lowest of those was then taken, by that method and the potential's vibrations, or by DFT's own where those were in doubt. It's used in every method. The model with no outer waters uses the form from which that cluster was begun, which needn't be its own lowest. Except under its clusters, a species is described below as it is with no outer waters.", "outer_waters": "The learned potential searched about 250 arrangements of the outer waters on that form, and B3LYP-D4 relaxed the whole of the likeliest cluster in which the solute keeps its protons and ligands. Its vibrations are from one-sided differences of DFT's forces, less the potential's estimate of their anharmonic error. A solute X has the chemical potential of X(H₂O)₁₂, less that of (H₂O)₁₂ at a twelfth of the liquid's concentration. One minimum so stands for the liquid's many arrangements. Bound waters may come off as it relaxes, which leaves more than 12 outer ones, and those further ones are subtracted at water's own chemical potential. The solute's conformation isn't searched again among the waters, so it may keep an inner hydrogen bond that they would really open. A free ligand, or an ion with only water's ligands, usually has the mean of two or three independent searches. Any CCSD(T) value with outer waters is ωB97M-V's, plus what CCSD(T) changes in the reaction without them, in which each proton is for this counted as H₃O⁺ less H₂O. There is none if a species has another form among the waters.", "free_energies": "All methods share the terms for nuclear motion: a rigid rotor with B3LYP-D4's unscaled harmonic vibrations, from differences of its forces, with Grimme's free-rotor entropy for modes under about 100 cm⁻¹. Small imaginary wavenumbers, which waters' nearly free turns often give, count as real. The terms include the spin's multiplicity and the symmetry number, which for a complex and its clusters is that of its donors on the nearest ideal polyhedron, halved if it's chiral and its ligand isn't. A linear complex has the whole molecule's, if that is larger. Other forms, conformers and orbital degeneracy aren't counted. Solutes are at 1 mol/L, and water is the pure liquid.", "energies": "Final energies are single points by PySCF, in the def2-TZVPD basis with density fitting, in SMD's continuum of water at 25 °C, with SMD18's radii for Br and I and at least 2 Å for each metal. Elements past Kr have def2's scalar-relativistic core potentials, and there is no other relativity, no spin–orbit coupling and no counterpoise correction. The second continuum is C-PCM, with 1.2 times the van der Waals radii (1.32 Å for H, and at least 2.4 Å for metals) and no surface tensions. The values in a vacuum are on the same structures. There most ions with two or more negative charges don't bind their last electrons, which only the basis holds in. CCSD(T) is a composite estimate of its basis limit in a vacuum, with ωB97M-V's solvation energy added: Hartree–Fock in quadruple zeta, MP2's correlation extrapolated from triple and quadruple zeta (both by PySCF), and Psi4's DLPNO-CCSD(T) less its local MP2 in triple zeta, with its normal cut-offs, but for a tight one on pairs and looser ones on triples. The bases are jun-cc-pV(n+d)Z for H, B to F and Al to Cl, cc-pwCVnZ for the d block, and aug-cc-pwCVnZ less its highest diffuse shell for the heavier p block, with core potentials from Cu on. The d block's outer cores and the heavier p block's d shells are correlated, and other cores are frozen. On 14 small reactions of ours, the local approximation was 0.014 eV (0.6% of their mean size) from canonical CCSD(T) on average, and at most 0.04 eV (3%), and bound every complex a little too weakly.", "water": "With outer waters, a water molecule's chemical potential is the step from (H₂O)₁₂ to (H₂O)₁₃, by the means of about 16 searches of each. Without them, it's that of one molecule in the continuum, at 55.34 mol/L.", "properties": "Charges, spins and Wiberg's bond orders are of ωB97M-V's orbitals in SMD, in intrinsic atomic orbitals that are built on the free atoms' Hartree–Fock orbitals. The frontier levels are that calculation's too, where the lowest empty one is often a diffuse state, and the dipole is about the centre of mass.", "tests": "Of 464 species that were searched again with twice the starts, 13 came out over 14 kJ/mol lower with outer waters, which is 2.5 powers of ten in a constant, and 13 as much higher. The largest fall was 25 kJ/mol. Of 925 searches of outer waters on ions that had several, 1 ended over 25 kJ/mol above their middle one, or the lower of two. Such a stray is left out, but wouldn't be noticed in a complex with a ligand, which nearly always has only one. In 189 reactions with no outer waters, ωB97M-V/def2-QZVPPD was 2.9 kJ/mol from the main method on average (4.2% of their free energies' mean size). In 189 reactions with no outer waters, ωB97M-V by Psi4 was 0.9 kJ/mol from the main method on average (1.3% of their free energies' mean size).", "runs": "The runs below include those on rival forms, whose warnings needn't apply to the forms that are used."}, "results": [{"model": "with 12 outer waters", "equation": "[SiO₂(OH)₂]²⁻ + C₇H₆O₃ ⇌ [SiO(C₇H₄O₃)(OH)₂]²⁻ + H₂O", "known_error": "We found too few measured constants of this sort to check it. As a rough guide, this is the check of our binding constants. Against 553 binding constants that were measured, or follow from measured constants, ωB97M-V's values with 12 outer waters were 2.5 powers of ten off on average (50% of their mean size), with a mean error of +1.8.", "scatter": "Independent searches of one solute's outer waters scatter by about 6 kJ/mol, which here is a standard deviation of about 1.3 in the value.", "log₁₀ K of exchange": {"ωB97M-V": 5.6, "PBE0-D3(BJ)": 3.8, "r²SCAN-D4": 2.0, "CCSD(T)": 6.4}, "agreement": "The 4 methods agree in sign, and span 4.4, or 79% of ωB97M-V's value. They share the structures and the model of the water, whose errors aren't in that spread."}, {"model": "with no outer waters", "equation": "[SiO₂(OH)₂]²⁻ + C₇H₆O₃ ⇌ [SiO(C₇H₄O₃)(OH)₂]²⁻ + H₂O", "known_error": "We found too few measured constants of this sort to check it. As a rough guide, this is the check of our binding constants. Against 553 binding constants that were measured, or follow from measured constants, ωB97M-V's values with no outer waters were 9.3 powers of ten off on average (185% of their mean size), with a mean error of +9.3.", "log₁₀ K of exchange": {"ωB97M-V": 12.8, "PBE0-D3(BJ)": 12.6, "r²SCAN-D4": 12.2, "LC-ωPBE-D3(BJ)": 13.4, "CCSD(T)": 13.6}, "agreement": "The 5 methods agree in sign, and span 1.4, or 11% of ωB97M-V's value. They share the structures and the model of the water, whose errors aren't in that spread.", "in_another_continuum": {"ωB97M-V in C-PCM": 16.5}}], "free_energy's_parts_kJ_per_mol": {"ωB97M-V energy in a vacuum": -293.3, "ωB97M-V SMD solvation": 204.4, "B3LYP-D4 nuclear motion, with spin and symmetry": 15.6, "total with no outer waters": -73.3, "ωB97M-V change to the model with outer waters": 41.2, "total with 12 outer waters": -32.2}, "species": [{"species": "[SiO₂(OH)₂]²⁻", "spin": "singlet", "coordination_number": 4, "shape": "tetrahedral", "bonds_to_the_centre": [{"donor": "O", "B3LYP-D4_lengths_Å": [1.593, 1.598], "ωB97M-V_bond_orders": [1.0, 1.0]}, {"donor": "OH", "B3LYP-D4_lengths_Å": [1.719, 1.719], "ωB97M-V_bond_orders": [0.59, 0.59]}], "ωB97M-V_charges_e": {"Si": 1.77, "OH, on average": -0.59, "O, on average": -1.3}, "most_positive_proton": {"on": "O", "ωB97M-V_charge_e": 0.391, "B3LYP-D4_bond_length_Å": 0.967}, "ωB97M-V_levels_eV": {"highest filled": -8.659, "lowest empty": 0.927}, "ωB97M-V_dipole_D": 7.81, "ωB97M-V_SMD_solvation_energy_kJ_per_mol": -1032.9, "CCSD_T1_diagnostic": 0.0175, "B3LYP-D4_zero_point_energy_kJ_per_mol": 88.7, "symmetry_number": 2, "searched": {"relaxations by the learned potential": 264, "constitutions ranked by DFT": 9, "forms that DFT began to relax": 7}, "its_clusters_with_outer_waters": [{"hydrogen_bonds_given_to_the_outer_waters": 2, "hydrogen_bonds_taken_from_them": 8, "ωB97M-V_charge_on_them_e": -0.68, "B3LYP-D4_bonds_to_the_centre_Å": {"O": [1.605, 1.613], "OH": [1.678, 1.679]}, "ωB97M-V_chemical_potential_less_that_with_no_outer_waters_kJ_per_mol": -88.7}, {"hydrogen_bonds_given_to_the_outer_waters": 2, "hydrogen_bonds_taken_from_them": 8, "ωB97M-V_charge_on_them_e": -0.65, "B3LYP-D4_bonds_to_the_centre_Å": {"O": [1.605, 1.615], "OH": [1.678, 1.683]}, "ωB97M-V_chemical_potential_less_that_with_no_outer_waters_kJ_per_mol": -84.2}, {"hydrogen_bonds_given_to_the_outer_waters": 2, "hydrogen_bonds_taken_from_them": 8, "ωB97M-V_charge_on_them_e": -0.67, "B3LYP-D4_bonds_to_the_centre_Å": {"O": [1.61, 1.61], "OH": [1.667, 1.688]}, "ωB97M-V_chemical_potential_less_that_with_no_outer_waters_kJ_per_mol": -87.5}]}, {"species": "C₇H₆O₃", "spin": "singlet", "the_ligands'_movable_protons_are_on": {"phenolic O": 1, "carboxyl O": 1}, "most_positive_proton": {"on": "O", "ωB97M-V_charge_e": 0.435, "B3LYP-D4_bond_length_Å": 0.976}, "ωB97M-V_most_negative_donor's_charge_e": -0.59, "ωB97M-V_levels_eV": {"highest filled": -8.823, "lowest empty": 0.393}, "ωB97M-V_dipole_D": 3.48, "ωB97M-V_SMD_solvation_energy_kJ_per_mol": -26.5, "CCSD_T1_diagnostic": 0.0147, "B3LYP-D4_zero_point_energy_kJ_per_mol": 313.2, "symmetry_number": 1, "searched": {"relaxations by the learned potential": 176, "constitutions ranked by DFT": 2, "forms that DFT began to relax": 3}, "its_clusters_with_outer_waters": [{"hydrogen_bonds_given_to_the_outer_waters": 1, "hydrogen_bonds_taken_from_them": 3, "ωB97M-V_charge_on_them_e": -0.01, "ωB97M-V_chemical_potential_less_that_with_no_outer_waters_kJ_per_mol": 15.4}, {"hydrogen_bonds_given_to_the_outer_waters": 1, "hydrogen_bonds_taken_from_them": 3, "ωB97M-V_charge_on_them_e": 0.0, "ωB97M-V_chemical_potential_less_that_with_no_outer_waters_kJ_per_mol": 11.0}, {"hydrogen_bonds_given_to_the_outer_waters": 1, "hydrogen_bonds_taken_from_them": 4, "ωB97M-V_charge_on_them_e": -0.02, "ωB97M-V_chemical_potential_less_that_with_no_outer_waters_kJ_per_mol": 16.0}]}, {"species": "[SiO(C₇H₄O₃)(OH)₂]²⁻", "spin": "singlet", "coordination_number": 4, "shape": "tetrahedral", "bonds_to_the_centre": [{"donor": "phenolic O of C₇H₄O₃", "B3LYP-D4_lengths_Å": [1.696], "ωB97M-V_bond_orders": [0.59]}, {"donor": "O", "B3LYP-D4_lengths_Å": [1.567], "ωB97M-V_bond_orders": [1.11]}, {"donor": "OH", "B3LYP-D4_lengths_Å": [1.653, 1.671], "ωB97M-V_bond_orders": [0.71, 0.67]}], "ωB97M-V_charges_e": {"Si": 1.85, "C₇H₄O₃": -1.48, "OH, on average": -0.57, "O": -1.23}, "most_positive_proton": {"on": "O", "ωB97M-V_charge_e": 0.408, "B3LYP-D4_bond_length_Å": 0.968}, "ωB97M-V_levels_eV": {"highest filled": -8.636, "lowest empty": 0.924}, "ωB97M-V_dipole_D": 17.43, "ωB97M-V_SMD_solvation_energy_kJ_per_mol": -824.2, "CCSD_T1_diagnostic": 0.0149, "B3LYP-D4_zero_point_energy_kJ_per_mol": 340.0, "symmetry_number": 1, "searched": {"relaxations by the learned potential": 220, "constitutions ranked by DFT": 18, "forms that DFT began to relax": 9}, "other_forms": [{"form": "[Si(C₇H₄O₃)(OH)₄]²⁻", "spin": "singlet", "shape": "trigonal bipyramidal", "donors": {"phenolic O of C₇H₄O₃": 1, "OH": 4}, "free_energy_above_it_with_no_outer_waters_kJ_per_mol": {"ωB97M-V": 9.7, "PBE0-D3(BJ)": 11.6, "r²SCAN-D4": 7.2, "LC-ωPBE-D3(BJ)": 12.7}}], "B3LYP-D4_harmonic_wavenumbers_cm⁻¹": "16i 61 70 109 162 177 222 226 236 298 337 347 388 389 408 484 508 574 590 659 701 745 771 787 810 816 826 847 889 896 905 982 1018 1059 1065 1111 1152 1164 1184 1260 1282 1348 1417 1473 1507 1562 1624 1651 3138 3178 3187 3197 3204 3821", "B3LYP-D4_atoms_Å": "Si 0.000 0.000 0.000; O 1.664 0.291 -0.154; C 2.231 1.449 -0.603; C 2.425 2.512 0.293; C 3.042 3.691 -0.128; C 3.490 3.814 -1.448; C 3.321 2.748 -2.332; C 2.680 1.562 -1.935; C 2.521 0.449 -2.952; O 1.361 -0.026 -3.155; O 3.554 0.078 -3.567; H 2.088 2.393 1.324; H 3.179 4.512 0.580; H 3.977 4.733 -1.784; H 3.681 2.830 -3.361; O -0.613 0.446 -1.469; O -0.221 -1.467 0.505; O -0.626 1.188 0.995; H -0.609 0.979 1.940; H 0.068 0.314 -2.189", "forms_compared_with_outer_waters": {"about": "Each is from its own search, and as DFT left it. Their free energies are by ωB97M-V and the learned potential's vibrations, and are unsure by about 10 kJ/mol. ", "forms": [{"form": "[SiO(C₇H₄O₃)(OH)₂]²⁻", "spin": "singlet", "shape": "tetrahedral", "donors": {"phenolic O of C₇H₄O₃": 1, "OH": 2, "O": 1}, "free_energy_kJ_per_mol": 0}, {"form": "[Si(C₇H₄O₃)(OH)₄]²⁻", "spin": "singlet", "shape": "trigonal bipyramidal", "donors": {"phenolic O of C₇H₄O₃": 1, "OH": 4}, "free_energy_kJ_per_mol": 7}]}, "its_clusters_with_outer_waters": [{"hydrogen_bonds_given_to_the_outer_waters": 0, "hydrogen_bonds_taken_from_them": 7, "ωB97M-V_charge_on_them_e": -0.55, "B3LYP-D4_bonds_to_the_centre_Å": {"phenolic O of C₇H₄O₃": [1.677], "O": [1.579], "OH": [1.64, 1.662]}, "ωB97M-V_chemical_potential_less_that_with_no_outer_waters_kJ_per_mol": -40.5}], "the_first_cluster's_B3LYP-D4_atoms_Å": "Si 0.000 0.000 0.000; O 1.482 0.783 0.039; C 1.746 2.063 -0.367; C 1.609 3.126 0.533; C 1.915 4.428 0.128; C 2.374 4.671 -1.171; C 2.534 3.605 -2.059; C 2.212 2.297 -1.672; C 2.414 1.146 -2.630; O 1.394 0.539 -3.066; O 3.601 0.854 -2.947; H 1.267 2.918 1.549; H 1.800 5.253 0.835; H 2.617 5.688 -1.489; H 2.908 3.784 -3.070; O -0.703 0.397 -1.428; O 0.273 -1.529 0.286; O -1.024 0.723 1.091; H -0.917 0.496 2.026; H -0.036 0.502 -2.156; O 2.802 -2.427 0.356; H 1.896 -2.014 0.295; H 3.364 -1.997 -0.332; O 2.109 -4.110 2.518; H 1.192 -3.741 2.554; H 2.543 -3.554 1.839; O 4.429 -1.545 -1.708; H 4.154 -0.719 -2.158; H 4.152 -2.266 -2.323; O 2.275 -4.743 -1.039; H 2.510 -3.952 -0.491; H 2.172 -5.470 -0.384; O 1.155 -2.073 -3.825; H 0.660 -2.472 -3.062; H 1.317 -1.131 -3.571; O -1.777 3.373 0.558; H -0.934 3.791 0.326; H -1.528 2.448 0.773; O -0.364 -2.164 -6.106; H 0.193 -2.141 -5.288; H 0.112 -2.754 -6.708; O -0.379 -2.911 2.421; H -1.089 -3.514 2.157; H -0.183 -2.362 1.601; O 3.428 -3.579 -3.335; H 3.091 -4.152 -2.615; H 2.639 -3.047 -3.601; O 5.642 2.116 -1.609; H 5.251 2.922 -1.242; H 4.893 1.681 -2.086; O -0.054 -3.297 -1.701; H 0.020 -2.626 -0.966; H 0.672 -3.930 -1.505; O 1.893 -6.459 1.131; H 1.982 -5.658 1.710; H 2.641 -7.026 1.368"}], "run_times": ["a search by a learned potential (OrbMol-v2, with a cheap continuum), with single points by B3LYP-D4 in C-PCM water in PySCF, 3 runs (3 to 16 atoms): 18 to 310 s each on 8 vCPUs (AMD EPYC, Intel Xeon).", "relaxation of the likeliest forms by B3LYP-D4 in C-PCM water, in PySCF, 3 runs (3 to 13 atoms): 17 to 113 s each on 4 vCPUs (AMD EPYC).", "a search by a learned potential (OrbMol-v2, with a cheap continuum), with single points and forces by B3LYP-D4 in C-PCM water in PySCF (13 atoms): 115 s on 8 vCPUs (AMD EPYC).", "vibrations by B3LYP-D4 in C-PCM water, in PySCF, 2 runs (3 to 7 atoms): 5 to 53 s each on 4 vCPUs (AMD EPYC).", "def2-TZVPD single points in PySCF, in four functionals in SMD water, and in ωB97M-V also in C-PCM and a vacuum, 7 runs (3 to 20 atoms): 11 to 797 s each on 4 vCPUs (AMD EPYC).", "a search for forms with more bound waters by a learned potential (OrbMol-v2, with a cheap continuum), with single points by B3LYP-D4 in C-PCM water in PySCF, 2 runs (13 to 26 atoms): 33 to 96 s each on 8 vCPUs (AMD EPYC).", "a search of outer waters by a learned potential (OrbMol-v2, with a cheap continuum), 8 runs (43 to 59 atoms): 559 to 1,346 s each on 32 vCPUs (AMD EPYC, Intel Xeon).", "relaxation with outer waters by B3LYP-D4 in C-PCM water, in PySCF, 8 runs (43 to 59 atoms): 455 to 1,967 s each on 16 vCPUs (AMD EPYC).", "vibrations with outer waters by B3LYP-D4 in C-PCM water, in PySCF, 12 runs (43 to 56 atoms): 1,513 to 3,495 s each on 32 vCPUs (AMD EPYC, Intel Xeon).", "def2-TZVPD single points in PySCF, in three functionals in SMD water, 6 runs (43 to 52 atoms): 539 to 1,363 s each on 16 vCPUs (AMD EPYC, Intel Xeon).", "relaxation of the likeliest forms by B3LYP-D4 in C-PCM water, in PySCF, 2 runs (16 to 23 atoms): 195 to 647 s each on 8 vCPUs (AMD EPYC, Intel Xeon).", "vibrations by B3LYP-D4 in C-PCM water, in PySCF, 3 runs (16 to 23 atoms): 162 to 739 s each on 16 vCPUs (AMD EPYC, Intel Xeon).", "a search by a learned potential (OrbMol-v2, with a cheap continuum), with single points and forces by B3LYP-D4 in C-PCM water in PySCF (26 atoms): 810 s on 16 vCPUs (AMD EPYC).", "def2-TZVPD single points in PySCF, in four functionals in SMD water, and in ωB97M-V also in C-PCM and a vacuum (23 atoms): 574 s on 8 vCPUs (AMD EPYC).", "def2-TZVPD single points in PySCF, in three functionals in SMD water, 2 runs (56 to 59 atoms): 1,257 to 1,341 s each on 32 vCPUs (AMD EPYC)."]}